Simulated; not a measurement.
{"formula": "TlAg2NiF8", "space_group": "P2/m", "property": "effective masses", "method": {"name": "r²SCAN+U without spin–orbit coupling or phonons, as the bare bands' conductivity masses, averaged over each edge's carriers at 300 K", "program": "The DFT code and BoltzTraP2 26.3.1"}, "notes": ["A carrier's mass is the harmonic mean over directions.", "The distance to the next band is the least at one k-point, among the states within 0.1 eV of the edge.", "The moments are held in their order, which a real crystal may have lost at 300 K. Another order, even of nearly the same energy, can halve or double a heavy mass.", "Values are capped at 50 mₑ. A heavier mass is only rough, and the interpolation's noise can make it far too light.", "These masses can depend strongly on the U, and with the same U two codes differed by a quarter in one of our tests. Real carriers in such a crystal may hop as small polarons, which are left out.", "The remaining notes are on the crystal's structure and ground state.", "r²SCAN+U can choose the wrong magnetic order, or give one to a crystal that really has none."], "caution": "Some of these results are doubtful; see the notes after them.", "values": {"electron_mass_mₑ": 9.0, "electron_masses_by_direction_mₑ": {"along [101]": 5.2, "along b": 7.0, "along [10−1]": "over 50"}, "electron_density_of_states_mass_mₑ": 9.1, "effective_density_of_conduction_states_at_300_K_per_cm3": 6.9e+20, "distance_to_the_next_conduction_band_of_its_spin_eV": 0.86, "hole_mass_mₑ": 1.5, "hole_masses_by_direction_mₑ": {"along b": 0.75, "along [101]": 1.5, "along [10−1]": "over 50"}, "hole_density_of_states_mass_mₑ": 2.9, "effective_density_of_valence_states_at_300_K_per_cm3": 1.2e+20, "distance_to_the_next_valence_band_of_its_spin_eV": 0.47}, "structure": {"cell": {"a": 5.167, "b": 6.637, "c": 5.178, "beta": 93.76}, "sites": [["Tl", "1a", 0, 0, 0], ["Ag", "2l", 0.5, 0.268, 0.5], ["Ni", "1b", 0, 0.5, 0], ["F", "2m", 0.3359, 0, 0.2839], ["F", "2n", 0.3041, 0.5, 0.2486], ["F", "4o", 0.1496, 0.2645, 0.8057]], "relaxed_in": "r²SCAN+U (U = 2.4 eV on Ni)", "starting_structure": "a calculated one from the Alexandria database"}, "ground_state": {"method": "r²SCAN+U", "program": "dft", "energy_above_hull_meV_per_atom": 43, "magnetic_order": "antiferromagnetic", "kind_of_order_is_decided_in_this_method": false}, "notes_on_the_results": {"notes": ["Electrons: 5.24 mₑ along [101], 6.98 along b and 1700 along [10−1], with a harmonic mean of 8.96. Their density-of-states mass, with all bands and valleys, is 9.08 mₑ. At the edge's own wavevector, the next band of its spin lies 1.59 eV higher. Among the states within 0.1 eV of the edge, that vertical distance falls to about 0.86 eV.", "Holes: 0.75 mₑ along b, 1.46 along [101] and 1900 along [10−1], with a harmonic mean of 1.48. Their density-of-states mass, with all bands and valleys, is 2.91 mₑ. At the edge's own wavevector, the next band of its spin lies 0.57 eV lower. Among the states within 0.1 eV of the edge, that vertical distance falls to about 0.47 eV.", "HSE06 puts a band edge in another valley, so the masses may differ from these.", "The gap of these bands, 0.14 eV, is well under HSE06's, 0.51, but HSE06 can overstate the gaps of such compounds, so either may be the nearer.", "The real crystal may be a metal, without these band edges.", "The magnetic cell is twice as large as the crystal's primitive cell. That folds the bands, so the next band can be the same one, brought from another wavevector.", "The remaining notes are on the crystal's structure and ground state.", "The magnetic order is undecided, since the lowest states are too close to rank with confidence.", "The crystal has moments on Ag, which has no U, and in our tests on such compounds so narrow a gap in r²SCAN+U was typically a seventh of HSE06's."], "on_the_method": {"known_error": "We have no test on magnets or on bands as narrow as its electrons', whose masses depend strongly on the functional and the U, and whose real carriers often hop as small polarons."}}, "run_times": {"this_property": ["r²SCAN+U single point with band energies, 5 runs (24 atoms, 108 k-points, spin-polarised): from 36 s (bands at 48 k-points) to 2.4 min (bands at 320 k-points) on 16 vCPUs (Intel Xeon), summing to 7.6 min.", "BoltzTraP2, band interpolation and Boltzmann transport (24 atoms, 6 bands, 547 irreducible k-points): 5 s on 4 vCPUs (AMD EPYC).", "Together these used 2.0 vCPU-hours."]}}